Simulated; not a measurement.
{"formula": "Ti0.925Ce0.075O2", "space_group": "Pbca", "property": "random alloy", "of": {"alloy": "Ti1-xCexO2", "x": 0.075}, "method": {"name": "r²SCAN on a special quasirandom cell of 120 atoms, at 0 K and without the entropy of mixing; the gap is HSE06's without spin–orbit coupling, self-consistent on one k-point, plus what a dense mesh adds in the end members, and with degenerate band edges averaged", "program": "The DFT code, and icet 4.0 for the arrangement", "known_error": "In our three tests on gaps that end in an empty f level, HSE06 without spin–orbit coupling lay 0 to 1.1 eV above the measured optical gap."}, "notes": ["A point with no name holds a band edge of an end member, and in the alloy may lie on a valley's slope.", "In our tests two codes' mixing energies differed by up to 1.3 meV per atom, which here would be 0.06 eV in the interaction parameter.", "The cell holds only 3 Ce atoms, so it is a rough stand-in for a random alloy.", "The distances are means over each shared site's 6 nearest atoms.", "The formation energy is relative to ω-Ti (lower in r²SCAN than its usual form), fcc Ce and O₂ molecules.", "The TiO₂ on the hull lies 14 meV per atom below its usual form, which is in space group P4_2/mnm (COD 9001681).", "Coordinates of k are in the reciprocal axes of the conventional cell."], "caution": "Some of these results are doubtful; see the notes after them.", "structure": {"cell": {"a": 5.207, "b": 9.286, "c": 5.512}, "sites": [[{"Ti": 0.925, "Ce": 0.075}, "8c", 0.1395, 0.1298, 0.0922], ["O", "8c", 0.0342, 0.731, 0.1131], ["O", "8c", 0.1796, 0.5108, 0.3503]], "relaxed_in": "r²SCAN", "starting_structure": "one between the relaxed TiO2 and CeO2, both begun in the structure of TiO2, which is a measured one from the Crystallography Open Database"}, "values": {"band_gap_eV": 3.9, "band_gap_with_spin_orbit_eV": 3.8, "gap_type": "direct", "valence_top_at": "Γ", "conduction_bottom_at": "Γ", "gaps_to_the_conduction_edge_at_other_points_eV": {"near k = (0.32, 0.04, 0)": 4.06, "near k = (0.47, 0.05, 0)": 4.08, "near k = (0.44, 0.46, 0)": 4.08}, "bowing_at_this_x_eV": null, "end_members_gaps_in_this_structure_eV": {"TiO2": 3.87}, "mixing_energy_meV_per_atom": 38.8, "interaction_parameter_eV_per_shared_site": 1.679, "formation_energy_eV_per_atom": -3.312, "density_g_per_cm3": 4.33, "volume_Å3_per_atom": 11.11, "volume_above_vegards_law_percent": 1.7, "mean_nearest_neighbour_distances_Å": {"Ti–O": 1.97, "Ce–O": 2.2}}, "ground_state": {"method": "r²SCAN", "program": "dft", "energy_above_hull_meV_per_atom": 43}, "notes_on_the_results": {"notes": ["Those differ slightly, which adds to the error of any difference between the runs, and can by itself fail a check.", "The gap with spin–orbit coupling is HSE06's, less the 0.10 eV that the coupling takes from r²SCAN's gap in this cell.", "The bowing has no value, since the end members' structures differ too much. Taken as they stand, the gaps would give −0.50 eV.", "That figure is of the gap at Γ, which is 3.87 eV in TiO2 and 3.89 in CeO2.", "In the form that it relaxes to, CeO2 has a gap of 3.52 eV.", "CeO2 relaxes far from this structure, into space group Fm-3m, and the mixing energy and Vegard's law are taken from that form.", "Among measured and predicted phases the hull is of TiO2 (I4_1/amd) and CeO2 (Fm-3m), and lies 4 meV per atom below those end members.", "The structure is the supercell's average, in TiO2's symmetry, and the atoms lie up to 0.46 Å from its sites. A learned potential took the relaxation's first steps, and DFT finished it."]}, "run_times": {"this_property": ["r²SCAN single point, 2 runs (24 atoms): 13 s (150 k-points) and 14 s (36 k-points, spin-polarised) on 4 vCPUs (AMD EPYC).", "r²SCAN relaxation (24 atoms, 36 k-points, 6 steps): 9 s on 16 vCPUs (AMD EPYC).", "r²SCAN single point with band energies (24 atoms, 36 k-points, bands at 70 k-points): 9 s on 16 vCPUs (AMD EPYC).", "r²SCAN single point with band energies (24 atoms, 36 k-points, bands at 4 k-points): 7 s on 4 vCPUs (AMD EPYC).", "The learned potential PET-MAD, first guess at the structure, which DFT may not use (24 atoms): 21 s on 4 vCPUs (AMD EPYC).", "r²SCAN single point, 5 runs: from 5 s (3 atoms, 1,024 k-points) to 36 s (24 atoms, 24 k-points, spin-polarised) on 4 vCPUs, summing to 1.8 min.", "r²SCAN relaxation, 3 runs: from 11 s (24 atoms, 36 k-points, 7 steps) to 2.1 min (120 atoms, 2×2×2 k-mesh, 6 steps) on 16 vCPUs (Intel Xeon), summing to 2.8 min.", "r²SCAN relaxation, 2 runs (24 atoms, 18 k-points): 14 s (2 steps) and 47 s (12 steps) on 4 vCPUs (Intel Xeon).", "r²SCAN single point with band energies, 4 runs: from 6 s (3 atoms, 6×6×6 k-mesh, bands at 69 k-points) to 10 s (24 atoms, 5 k-points, bands at 5 k-points) on 4 vCPUs (Intel Xeon), summing to 30 s.", "r²SCAN single point with band energies (120 atoms, 1 k-point, bands at 7 k-points): 53 s on 16 vCPUs (Intel Xeon).", "The learned potential PET-MAD, relaxations of the shaken end members, with the choice of their supercell (120 atoms): 42 s on 4 vCPUs (Intel Xeon).", "HSE06 single point with band energies, 2 runs (24 atoms, bands at 5 k-points): 26 s (54 k-points) and 47 s (5 k-points) on 16 vCPUs (Intel Xeon).", "HSE06 single point with band energies, 2 runs (24 atoms, bands at 5 k-points): 2.8 min (5 k-points) and 6.4 min (54 k-points) on 16 vCPUs (Intel Xeon).", "icet and the learned potential PET-MAD, search for a special quasirandom structure, and its relaxation to start DFT from (120 atoms): 63 s on 4 vCPUs (Intel Xeon).", "r²SCAN+SOC single point with band energies, 3 runs: from 9 s (24 atoms, 5 k-points, bands at 5 k-points) to 84 s (120 atoms, 1 k-point, bands at 1 k-point) on 16 vCPUs (Intel Xeon), summing to 1.8 min.", "HSE06 single point with unfolded bands (120 atoms, 1 k-point, bands at 4 k-points): 41 min on 16 vCPUs (Intel Xeon).", "Together these used 16 vCPU-hours.", "Its runs, timed or not, include those on its pure end members."]}}